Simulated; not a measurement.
{"material": "Cu(001) on Ga₂O₃(100) (β-gallia structure)", "family": "metal films on oxides and halides", "design": {"metal": "Cu(001)", "substrate": "Ga2O3(100)"}, "interface": "Cu(001) on Ga₂O₃(100) (β-gallia structure)", "metal_structure": "fcc", "model": "A clean film on a clean face, at 0 K. It is strained to a common cell with at least six of its atoms to a layer, and never to a smaller one or a multiple of that, even where the two lattices match, so it usually meets the face at many different sites. The work of adhesion is the work to part them, or twice the metal's surface energy if that is less. The contact angle follows from it by the Young–Dupré equation.", "method": "r²SCAN+rVV10 with PAW at 450 eV, in the DFT code. The learned potential PET-MAD searched for the face's reconstruction and the film's placing, and DFT relaxed the lowest that it found, with the ceramic's lower half held and the film's outer layers rigid. There is no dipole correction. Each material's crystal and surface energy, and an insulator's band edges, were calculated once beforehand, and aren't among this design's timed runs.", "check_against_measurements": {"summary": "The work of adhesion was compared with published wetting, mostly read at second hand (Harding 1970, Ogino 1973, Li 1992, Gladkikh 2015, and others). Nearly all is of liquid drops, whose works were divided by 0.78, the median ratio of the liquids' measured tensions to the calculated surface energies. On 46 pairs, changes were 0.73 J/m² off, against 0.84 for predicting none, but changes of substrate alone were no better than predicting none, and Fe, Co and Ni on silica came out about 1 J/m² too low. So the least change is supported only for a change of metal. A single contact angle, fitted to all pairs, does better, at 0.60. Pairs that reacted in the laboratory were left out, though some are allowed here, such as Ti on MgO. The angle was not scored, and the height and the barrier are unchecked. Three pairs that were found later, on Y₂O₃ and BaTiO₃, were missed by 0.4 to 0.6 J/m², and leave those figures nearly as they are. Only 16 of the listed crystals were compared, so the rest are unchecked, as are films of Sb, Bi and compounds.", "properties": {"work of adhesion": {"bar": "missed, with an error in a change of 0.73 J/m² where at most 0.45 was allowed, and 73% of signs right where 80% were needed", "least_change_taken_as_resolved": "0.8 J/m²"}}, "failed": {"a work of adhesion's change between two substrates": "an error in a change of 0.68 J/m², against a bar of 0.45 and 0.60 for predicting no change"}}, "warnings": ["A barrier below about 1 eV may be no barrier at all, since r²SCAN's Fermi level stops near its own conduction edge, which lies up to 0.8 eV below HSE06's."], "work_of_adhesion_J_per_m2": 0.85, "work_to_part_J_per_m2": 0.85, "work_to_part_before_sides_relax_J_per_m2": 1.02, "work_to_part_by_PET_MAD_J_per_m2": 0.58, "given_back_as_sides_relax_J_per_m2": {"film": 0.05, "ceramic": 0.13}, "contact_angle_degrees": 125, "metal_surface_energy_J_per_m2": 2.02, "ceramic_surface_energy_mean_of_both_faces_J_per_m2": 0.88, "first_layer_above_highest_ceramic_atom_angstrom": 2.23, "first_layer_to_nearest_ceramic_atom": {"Cu–O": {"least_angstrom": 2.24, "mean_angstrom": 2.55, "film_atoms": 17, "film_atoms_near_the_least": 11, "near_means_within_angstrom": 0.35}, "Cu–Ga": {"least_angstrom": 2.57, "mean_angstrom": 3.0, "film_atoms": 17, "film_atoms_near_the_least": 8, "near_means_within_angstrom": 0.35}}, "in_the_top_angstrom_of_a_cell_of_the_bare_face": "2 O and 2 Ga", "area_angstrom2": 105.4, "film_principal_strains": [0.0399, -0.0594], "angle_as_laid_between_film_shortest_in_plane_bond_and_face_shortest_repeat_degrees": 25.5, "k_mesh": [4, 2, 1], "electron_barrier_with_HSE06_edges_eV": 0.48, "ceramic_HSE06_gap_on_its_mesh_eV": 4.26, "barrier_range_over_the_middle_atoms_eV": 0.51, "barrier_definition": "The bulk's HSE06 conduction edge, lined up on the electrostatic potential at the slab's middle atoms, less the slab's r²SCAN+rVV10 Fermi level. The range is the span of those atoms' line-ups. That span is between single sites of a thin, relaxed slab, and isn't the mean's error. In 173 test designs the innermost atoms alone moved the mean by at most about 0.25 eV.", "bulk_HSE06_and_r2SCAN_edges_seconds_on_16_CPUs": 66, "crystals": ["Ga₂O₃ is indexed in C2/m, with a = 12.210 Å, b = 3.032 Å, c = 5.794 Å, β = 103.8°, as DFT relaxed it."], "structure_relaxed_by_PET_MAD": {"cell_angstrom": [[0.0, 5.794, 0.0], [-18.194, 0.0, 0.0], [0.0, 0.0, 28.742]], "elements": ["O", "O", "O", "O", "O", "O", "O", "O", "O", "O", "O", "O", "Ga", "Ga", "Ga", "Ga", "Ga", "Ga", "Ga", "Ga", "Ga", "Ga", "Ga", "Ga", "O", "O", "O", "O", "O", "O", "O", "O", "O", "O", "O", "O", "Ga", "Ga", "Ga", "Ga", "Ga", "Ga", "Ga", "Ga", "Ga", "Ga", "Ga", "Ga", "O", "O", "O", "O", "O", "O", "O", "O", "O", "O", "O", "O", "O", "O", "O", "O", "O", "O", "O", "O", "O", "O", "O", "O", "Ga", "Ga", "Ga", "Ga", "Ga", "Ga", "Ga", "Ga", "Ga", "Ga", "Ga", "Ga", "O", "O", "O", "O", "O", "O", "O", "O", "O", "O", "O", "O", "Ga", "Ga", "Ga", "Ga", "Ga", "Ga", "Ga", "Ga", "Ga", "Ga", "Ga", "Ga", "O", "O", "O", "O", "O", "O", "O", "O", "O", "O", "O", "O", "Cu", "Cu", "Cu", "Cu", "Cu", "Cu", "Cu", "Cu", "Cu", "Cu", "Cu", "Cu", "Cu", "Cu", "Cu", "Cu", "Cu", "Cu", "Cu", "Cu", "Cu", "Cu", "Cu", "Cu", "Cu", "Cu", "Cu", "Cu", "Cu", "Cu", "Cu", "Cu", "Cu", "Cu", "Cu", "Cu", "Cu", "Cu", "Cu", "Cu", "Cu", "Cu", "Cu", "Cu", "Cu", "Cu", "Cu", "Cu", "Cu", "Cu", "Cu", "Cu", "Cu", "Cu", "Cu", "Cu", "Cu", "Cu", "Cu", "Cu", "Cu", "Cu", "Cu", "Cu", "Cu", "Cu", "Cu", "Cu"], "positions_angstrom": [[-15.162, 5.622, 5.5], [-12.13, 5.622, 5.5], [-9.098, 5.622, 5.5], [-6.066, 5.622, 5.5], [-3.034, 5.622, 5.5], [-0.001, 5.622, 5.5], [-15.16, 3.113, 5.521], [-12.127, 3.113, 5.521], [-9.095, 3.113, 5.521], [-6.063, 3.113, 5.521], [-3.031, 3.113, 5.521], [-18.192, 3.113, 5.521], [-13.646, 4.37, 5.765], [-10.614, 4.37, 5.765], [-7.582, 4.37, 5.765], [-4.549, 4.37, 5.765], [-1.517, 4.37, 5.765], [-16.678, 4.37, 5.765], [-15.16, 1.465, 6.404], [-12.128, 1.465, 6.404], [-9.096, 1.465, 6.404], [-6.063, 1.465, 6.404], [-3.031, 1.465, 6.404], [-18.192, 1.465, 6.404], [-13.644, 1.456, 7.475], [-10.612, 1.456, 7.475], [-7.58, 1.456, 7.475], [-4.548, 1.456, 7.475], [-1.515, 1.456, 7.475], [-16.677, 1.456, 7.475], [-13.644, 4.403, 7.658], [-10.612, 4.403, 7.658], [-7.58, 4.403, 7.658], [-4.548, 4.403, 7.658], [-1.515, 4.403, 7.658], [-16.677, 4.403, 7.658], [-15.16, 4.366, 8.669], [-12.128, 4.366, 8.669], [-9.096, 4.366, 8.669], [-6.064, 4.366, 8.669], [-3.032, 4.366, 8.669], [-18.193, 4.366, 8.669], [-13.645, 1.556, 9.451], [-10.613, 1.556, 9.451], [-7.581, 1.556, 9.451], [-4.548, 1.556, 9.451], [-1.516, 1.556, 9.451], [-16.678, 1.556, 9.451], [-15.161, 2.764, 9.529], [-12.129, 2.764, 9.529], [-9.097, 2.764, 9.529], [-6.064, 2.764, 9.529], [-3.032, 2.764, 9.529], [0.0, 2.764, 9.529], [-15.161, 0.158, 9.618], [-12.129, 0.158, 9.618], [-9.097, 0.158, 9.618], [-6.064, 0.158, 9.618], [-3.032, 0.158, 9.618], [0.0, 0.158, 9.618], [-13.64, 1.327, 11.484], [-10.62, 1.329, 11.483], [-7.574, 1.332, 11.488], [-4.556, 1.33, 11.486], [-1.508, 1.328, 11.49], [-16.685, 1.329, 11.488], [-13.641, 4.535, 11.566], [-10.62, 4.538, 11.57], [-7.575, 4.533, 11.573], [-4.556, 4.532, 11.577], [-1.508, 4.529, 11.583], [-16.686, 4.53, 11.584], [-15.165, 5.735, 11.607], [-12.131, 5.744, 11.606], [-9.096, 5.738, 11.605], [-6.066, 5.744, 11.607], [-3.033, 5.733, 11.604], [-0.0, 5.743, 11.61], [-13.633, 2.924, 12.407], [-10.626, 2.924, 12.408], [-7.559, 2.925, 12.426], [-4.567, 2.921, 12.425], [-1.498, 2.919, 12.433], [-16.703, 2.918, 12.432], [-15.159, 2.896, 13.447], [-12.13, 2.902, 13.503], [-9.099, 2.899, 13.449], [-6.063, 2.904, 13.533], [-3.036, 2.894, 13.462], [-18.197, 2.889, 13.544], [-15.157, 0.047, 13.585], [-12.132, 0.049, 13.603], [-9.102, 0.054, 13.58], [-6.071, 0.052, 13.597], [-3.034, 0.048, 13.574], [0.008, 0.051, 13.605], [-13.65, 0.051, 14.619], [-10.61, 0.013, 14.611], [-7.591, 0.049, 14.61], [-4.546, 0.018, 14.598], [-1.522, 0.04, 14.6], [-16.666, 0.012, 14.619], [-15.158, 2.919, 15.325], [-12.129, 2.927, 15.42], [-9.102, 2.932, 15.33], [-6.074, 2.941, 15.468], [-3.036, 2.92, 15.343], [-0.001, 2.897, 15.482], [-13.697, 4.253, 15.605], [-10.602, 4.185, 15.561], [-7.624, 4.254, 15.583], [-4.5, 4.204, 15.574], [-1.538, 4.255, 15.602], [-16.65, 4.187, 15.572], [-13.651, 1.667, 15.585], [-10.572, 1.594, 15.622], [-7.62, 1.655, 15.591], [-4.545, 1.582, 15.628], [-1.578, 1.635, 15.594], [-16.612, 1.589, 15.62], [-2.478, 7.467, 17.783], [-1.511, 4.94, 17.703], [-0.38, 8.515, 18.011], [-4.745, 6.645, 17.718], [-3.788, 9.957, 17.758], [-7.889, 7.73, 17.749], [-6.805, 5.391, 17.871], [-5.856, 8.88, 18.024], [-10.152, 6.927, 17.722], [-8.99, 10.218, 17.84], [-13.268, 8.087, 17.813], [-12.215, 5.803, 17.971], [-11.202, 9.296, 17.864], [-15.506, 7.189, 17.802], [-14.283, 4.697, 17.734], [-17.667, 6.198, 17.905], [-16.551, 9.695, 17.744], [-2.098, 9.246, 19.608], [-1.006, 6.802, 19.668], [0.072, 4.473, 19.646], [-4.155, 8.157, 19.613], [-3.122, 5.797, 19.539], [-7.44, 9.563, 19.669], [-6.328, 7.128, 19.644], [-5.254, 4.822, 19.656], [-9.53, 8.5, 19.585], [-8.498, 6.174, 19.578], [-12.769, 9.879, 19.648], [-11.69, 7.529, 19.642], [-10.593, 5.136, 19.634], [-14.913, 8.892, 19.571], [-13.867, 6.492, 19.615], [-17.009, 7.845, 19.675], [-15.949, 5.437, 19.58], [-2.593, 7.512, 21.462], [-1.523, 5.126, 21.462], [-0.453, 8.534, 21.462], [-4.734, 6.489, 21.462], [-3.664, 9.898, 21.462], [-7.944, 7.852, 21.462], [-6.874, 5.467, 21.462], [-5.804, 8.875, 21.462], [-10.085, 6.83, 21.462], [-9.015, 10.238, 21.462], [-13.295, 8.193, 21.462], [-12.225, 5.808, 21.462], [-11.155, 9.216, 21.462], [-15.436, 7.171, 21.462], [-14.366, 4.785, 21.462], [-17.576, 6.148, 21.462], [-16.506, 9.557, 21.462], [-2.058, 9.216, 23.242], [-0.988, 6.83, 23.242], [0.082, 4.444, 23.242], [-4.199, 8.193, 23.242], [-3.128, 5.808, 23.242], [-7.409, 9.557, 23.242], [-6.339, 7.171, 23.242], [-5.269, 4.785, 23.242], [-9.55, 8.534, 23.242], [-8.48, 6.148, 23.242], [-12.76, 9.898, 23.242], [-11.69, 7.512, 23.242], [-10.62, 5.126, 23.242], [-14.901, 8.875, 23.242], [-13.83, 6.489, 23.242], [-17.041, 7.853, 23.242], [-15.971, 5.467, 23.242]]}, "structure_relaxed_by_DFT": {"cell_angstrom": [[0.0, 5.794, 0.0], [-18.194, 0.0, 0.0], [0.0, 0.0, 28.742]], "elements": ["O", "O", "O", "O", "O", "O", "O", "O", "O", "O", "O", "O", "Ga", "Ga", "Ga", "Ga", "Ga", "Ga", "Ga", "Ga", "Ga", "Ga", "Ga", "Ga", "O", "O", "O", "O", "O", "O", "O", "O", "O", "O", "O", "O", "Ga", "Ga", "Ga", "Ga", "Ga", "Ga", "Ga", "Ga", "Ga", "Ga", "Ga", "Ga", "O", "O", "O", "O", "O", "O", "O", "O", "O", "O", "O", "O", "O", "O", "O", "O", "O", "O", "O", "O", "O", "O", "O", "O", "Ga", "Ga", "Ga", "Ga", "Ga", "Ga", "Ga", "Ga", "Ga", "Ga", "Ga", "Ga", "O", "O", "O", "O", "O", "O", "O", "O", "O", "O", "O", "O", "Ga", "Ga", "Ga", "Ga", "Ga", "Ga", "Ga", "Ga", "Ga", "Ga", "Ga", "Ga", "O", "O", "O", "O", "O", "O", "O", "O", "O", "O", "O", "O", "Cu", "Cu", "Cu", "Cu", "Cu", "Cu", "Cu", "Cu", "Cu", "Cu", "Cu", "Cu", "Cu", "Cu", "Cu", "Cu", "Cu", "Cu", "Cu", "Cu", "Cu", "Cu", "Cu", "Cu", "Cu", "Cu", "Cu", "Cu", "Cu", "Cu", "Cu", "Cu", "Cu", "Cu", "Cu", "Cu", "Cu", "Cu", "Cu", "Cu", "Cu", "Cu", "Cu", "Cu", "Cu", "Cu", "Cu", "Cu", "Cu", "Cu", "Cu", "Cu", "Cu", "Cu", "Cu", "Cu", "Cu", "Cu", "Cu", "Cu", "Cu", "Cu", "Cu", "Cu", "Cu", "Cu", "Cu", "Cu"], "positions_angstrom": [[-15.162, 5.622, 5.5], [-12.13, 5.622, 5.5], [-9.098, 5.622, 5.5], [-6.066, 5.622, 5.5], [-3.034, 5.622, 5.5], [-0.001, 5.622, 5.5], [-15.16, 3.113, 5.521], [-12.127, 3.113, 5.521], [-9.095, 3.113, 5.521], [-6.063, 3.113, 5.521], [-3.031, 3.113, 5.521], [-18.192, 3.113, 5.521], [-13.646, 4.37, 5.765], [-10.614, 4.37, 5.765], [-7.582, 4.37, 5.765], [-4.549, 4.37, 5.765], [-1.517, 4.37, 5.765], [-16.678, 4.37, 5.765], [-15.16, 1.465, 6.404], [-12.128, 1.465, 6.404], [-9.096, 1.465, 6.404], [-6.063, 1.465, 6.404], [-3.031, 1.465, 6.404], [-18.192, 1.465, 6.404], [-13.644, 1.456, 7.475], [-10.612, 1.456, 7.475], [-7.58, 1.456, 7.475], [-4.548, 1.456, 7.475], [-1.515, 1.456, 7.475], [-16.677, 1.456, 7.475], [-13.644, 4.403, 7.658], [-10.612, 4.403, 7.658], [-7.58, 4.403, 7.658], [-4.548, 4.403, 7.658], [-1.515, 4.403, 7.658], [-16.677, 4.403, 7.658], [-15.16, 4.366, 8.669], [-12.128, 4.366, 8.669], [-9.096, 4.366, 8.669], [-6.064, 4.366, 8.669], [-3.032, 4.366, 8.669], [-18.193, 4.366, 8.669], [-13.645, 1.556, 9.451], [-10.613, 1.556, 9.451], [-7.581, 1.556, 9.451], [-4.548, 1.556, 9.451], [-1.516, 1.556, 9.451], [-16.678, 1.556, 9.451], [-15.161, 2.764, 9.529], [-12.129, 2.764, 9.529], [-9.097, 2.764, 9.529], [-6.064, 2.764, 9.529], [-3.032, 2.764, 9.529], [0.0, 2.764, 9.529], [-15.161, 0.158, 9.618], [-12.129, 0.158, 9.618], [-9.097, 0.158, 9.618], [-6.064, 0.158, 9.618], [-3.032, 0.158, 9.618], [0.0, 0.158, 9.618], [-13.642, 1.33, 11.452], [-10.62, 1.334, 11.452], [-7.577, 1.332, 11.451], [-4.551, 1.332, 11.453], [-1.514, 1.331, 11.456], [-16.684, 1.33, 11.452], [-13.641, 4.522, 11.524], [-10.619, 4.525, 11.528], [-7.578, 4.522, 11.524], [-4.553, 4.52, 11.529], [-1.515, 4.518, 11.533], [-16.685, 4.52, 11.526], [-15.163, 5.726, 11.61], [-12.131, 5.736, 11.614], [-9.098, 5.73, 11.61], [-6.066, 5.733, 11.612], [-3.034, 5.726, 11.61], [-0.002, 5.731, 11.614], [-13.634, 2.923, 12.412], [-10.626, 2.926, 12.417], [-7.57, 2.924, 12.416], [-4.556, 2.922, 12.422], [-1.512, 2.919, 12.428], [-16.695, 2.92, 12.416], [-15.164, 2.903, 13.426], [-12.132, 2.903, 13.479], [-9.098, 2.896, 13.431], [-6.064, 2.899, 13.477], [-3.036, 2.898, 13.453], [-18.196, 2.897, 13.484], [-15.163, 0.045, 13.538], [-12.134, 0.051, 13.557], [-9.101, 0.056, 13.537], [-6.069, 0.05, 13.549], [-3.036, 0.046, 13.538], [0.002, 0.044, 13.554], [-13.654, 0.049, 14.587], [-10.61, 0.024, 14.583], [-7.59, 0.051, 14.582], [-4.549, 0.016, 14.578], [-1.522, 0.038, 14.579], [-16.672, 0.013, 14.588], [-15.163, 2.917, 15.33], [-12.131, 2.932, 15.424], [-9.099, 2.939, 15.339], [-6.073, 2.934, 15.42], [-3.036, 2.917, 15.369], [0.001, 2.904, 15.431], [-13.703, 4.258, 15.555], [-10.602, 4.193, 15.484], [-7.603, 4.248, 15.516], [-4.518, 4.197, 15.512], [-1.523, 4.257, 15.562], [-16.662, 4.188, 15.515], [-13.656, 1.665, 15.513], [-10.57, 1.595, 15.58], [-7.607, 1.656, 15.537], [-4.56, 1.58, 15.582], [-1.554, 1.641, 15.527], [-16.639, 1.597, 15.551], [-2.522, 7.494, 17.792], [-1.5, 4.99, 17.718], [-0.403, 8.504, 17.959], [-4.753, 6.606, 17.725], [-3.735, 9.91, 17.77], [-7.906, 7.777, 17.757], [-6.837, 5.404, 17.852], [-5.842, 8.887, 17.972], [-10.138, 6.899, 17.724], [-8.999, 10.197, 17.835], [-13.269, 8.108, 17.822], [-12.217, 5.792, 17.918], [-11.193, 9.267, 17.859], [-15.481, 7.198, 17.81], [-14.3, 4.702, 17.735], [-17.623, 6.181, 17.88], [-16.537, 9.634, 17.756], [-2.085, 9.234, 19.587], [-1.002, 6.787, 19.617], [0.08, 4.458, 19.608], [-4.174, 8.165, 19.594], [-3.127, 5.796, 19.517], [-7.429, 9.551, 19.634], [-6.336, 7.133, 19.603], [-5.259, 4.818, 19.61], [-9.537, 8.501, 19.567], [-8.499, 6.16, 19.551], [-12.767, 9.88, 19.616], [-11.691, 7.509, 19.61], [-10.602, 5.134, 19.6], [-14.911, 8.882, 19.557], [-13.854, 6.473, 19.586], [-17.025, 7.845, 19.635], [-15.95, 5.44, 19.556], [-2.595, 7.504, 21.406], [-1.524, 5.118, 21.406], [-0.454, 8.526, 21.406], [-4.735, 6.482, 21.406], [-3.665, 9.89, 21.406], [-7.946, 7.845, 21.406], [-6.876, 5.459, 21.406], [-5.805, 8.867, 21.406], [-10.086, 6.822, 21.406], [-9.016, 10.231, 21.406], [-13.297, 8.186, 21.406], [-12.226, 5.8, 21.406], [-11.156, 9.208, 21.406], [-15.437, 7.163, 21.406], [-14.367, 4.777, 21.406], [-17.578, 6.141, 21.406], [-16.507, 9.549, 21.406], [-2.06, 9.208, 23.187], [-0.989, 6.822, 23.187], [0.081, 4.436, 23.187], [-4.2, 8.186, 23.187], [-3.13, 5.8, 23.187], [-7.411, 9.549, 23.187], [-6.34, 7.163, 23.187], [-5.27, 4.777, 23.187], [-9.551, 8.526, 23.187], [-8.481, 6.141, 23.187], [-12.762, 9.89, 23.187], [-11.691, 7.504, 23.187], [-10.621, 5.118, 23.187], [-14.902, 8.867, 23.187], [-13.832, 6.482, 23.187], [-17.042, 7.845, 23.187], [-15.972, 5.459, 23.187]]}, "run_times": ["search of a film's placings with PET-MAD (188 atoms): 149 s on 16 vCPUs (AMD EPYC).", "r²SCAN+rVV10 relaxation of a slab, 5 runs (68 to 188 atoms): 83 to 1,519 s each on 16 vCPUs (AMD EPYC, Intel Xeon).", "r²SCAN+rVV10 levels of a slab (188 atoms): 230 s on 16 vCPUs (AMD EPYC)."]}